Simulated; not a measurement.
{"formula": "Mn2Pd3Pt3", "space_group": "Pmmm", "property": "orbital make-up of the electronic states", "method": {"name": "r²SCAN, with Löwdin's projections of the states", "program": "our DFT code", "known_error": "In our tests on 61 crystals, our DFT code and VASP agreed within 0.05 eV on a centre and 1 point on a share nine times in ten, but another choice of orbitals often changes a share by 10 to 60% of itself, and typically moves a centre by 0.1 eV, or by 0.3 for an early metal's d and 0.7 for a metal's p."}, "notes": ["Our DFT code projects the states on free atoms' orbitals, made orthogonal by Löwdin's method, and our own script averages over energy, so counts and shares are approximate.", "A shell's centre is the mean energy of the middle 80% of its filled states, over all its element's atoms, and its marks are the means around their 10% and 90% points. Its count includes its share of the bonds, so a formally empty shell has one too.", "Energies are from the Fermi level, and states are counted down to −12 eV. A shell may have gaps between its marks, so its centre is a mean and needn't be a level. Weight in a distant band can pull a mark far out, and the centre too.", "Densities of states are of both spins, and are converged to about 5%, except beside narrow peaks and in dips. Those at the Fermi level are averaged over about 0.1 eV, so beside a steep edge they take in its tail.", "The rest of the states lies in shells that aren't named, such as most elements' outer s, or in no orbital, as between the atoms. Most metals' empty p shells aren't projected on, so their neighbours' counts and shares take in part of that weight.", "These states are calculated without spin–orbit coupling, which would split Pt 5d.", "The remaining notes are on the crystal's structure and ground state.", "r²SCAN can give a metal moments that are too large, or that the real one lacks, and can choose the wrong order."], "values": {"filled_shells": {"Mn 3d": {"electrons_per_atom": 5.4, "centre_eV": -2.96, "lower_mark_eV": -5.0, "upper_mark_eV": -1.1}, "Pd 4d": {"electrons_per_atom": 9.3, "centre_eV": -2.96, "lower_mark_eV": -5.2, "upper_mark_eV": -0.9}, "Pt 5d": {"electrons_per_atom": 9.1, "centre_eV": -3.19, "lower_mark_eV": -5.4, "upper_mark_eV": -0.9}}, "states_at_the_fermi_level_per_eV_per_atom": 0.84, "mean_states_per_eV_per_atom_in_ranges_from_the_fermi_level": {"−1.5 to 0 eV": 1.21, "−0.3 to 0 eV": 0.86, "0 to 0.3 eV": 0.65, "0 to 1.5 eV": 0.34}, "shares_at_the_fermi_level_percent": {"Pt 5d": 42, "Pd 4d": 40, "Mn 3d": 6, "the rest": 13}, "states_at_the_fermi_level_per_eV_per_atom_of_its_element": {"Mn 3d": 0.19, "Pd 4d": 0.89, "Pt 5d": 0.94}}, "structure": {"cell": {"a": 3.903, "b": 3.912, "c": 7.792}, "sites": [["Mn", "2q", 0, 0, 0.2487], ["Pd", "1b", 0.5, 0, 0], ["Pd", "1d", 0.5, 0, 0.5], ["Pd", "1e", 0, 0.5, 0], ["Pt", "1g", 0, 0.5, 0.5], ["Pt", "2t", 0.5, 0.5, 0.2501]], "relaxed_in": "r²SCAN", "starting_structure": "a calculated one from the Alexandria database"}, "ground_state": {"method": "r²SCAN", "program": "our DFT code", "energy_above_hull_meV_per_atom": 0, "magnetic_order": "antiferromagnetic"}, "notes_on_the_results": {"notes": ["Within 1.5 eV of the Fermi level the density of states, per eV and atom and averaged over about 0.1 eV, is highest (1.75) at −1.35 eV. Within 1.5 eV of the Fermi level it is lowest (0.14) at +1.45 eV."]}, "run_times": {"this_property": ["Our DFT code, r²SCAN single point with density of states (16 atoms, 243 k-points, 1,445-point k-mesh for the density of states, spin-polarised): 69 s on 16 vCPUs (AMD EPYC)."]}}